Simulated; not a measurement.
{"formula": "Na3CrH7", "space_group": "Cm", "property": "orbital make-up of the electronic states", "method": {"name": "r²SCAN, with Löwdin's projections of the states", "program": "our DFT code", "known_error": "In our tests on 61 crystals, our DFT code and VASP agreed within 0.05 eV on a centre and 1 point on a share nine times in ten, but another choice of orbitals often changes a share by 10 to 60% of itself, and typically moves a centre by 0.1 eV, or by 0.3 for an early metal's d and 0.7 for a metal's p."}, "notes": ["Our DFT code projects the states on free atoms' orbitals, made orthogonal by Löwdin's method, and our own script averages over energy, so counts and shares are approximate.", "A shell's centre is the mean energy of the middle 80% of its filled states, over all its element's atoms, and its marks are the means around their 10% and 90% points. Its count includes its share of the bonds, so a formally empty shell has one too.", "Energies are from the valence-band top, and states are counted down to −12 eV, or −17 for Cr 3d. A shell may have gaps between its marks, so its centre is a mean and needn't be a level. Weight in a distant band can pull a mark far out, and the centre too.", "The shares of the highest filled and the lowest empty state are means over any states that are degenerate with them. Those within 0.3 eV can differ, since a flatter band nearby can outweigh that state.", "The rest of the states lies in shells that aren't named, such as most elements' outer s, or in no orbital, as between the atoms. Most metals' empty p shells aren't projected on, so their neighbours' counts and shares take in part of that weight.", "The remaining notes are on the crystal's structure and ground state.", "r²SCAN can choose the wrong magnetic order, or give one to a crystal that really has none."], "caution": "The crystal's structure or ground state is in some doubt; see the notes after the results.", "structure": {"cell": {"a": 7.519, "b": 7.734, "c": 5.337, "beta": 133.93}, "sites": [["Na", "2a", 0, 0, 0], ["Na", "4b", 0.0214, 0.2566, 0.5096], ["Cr", "2a", 0.5173, 0, 0.9888], ["H", "2a", 0.259, 0, 0.9118], ["H", "2a", 0.3348, 0, 0.5474], ["H", "2a", 0.7008, 0, 0.4322], ["H", "4b", 0.2159, 0.3818, 0.0313], ["H", "4b", 0.4514, 0.2071, 0.9722]], "relaxed_in": "r²SCAN", "starting_structure": "a calculated one from the Alexandria database"}, "values": {"filled_shells": {"Cr 3d": {"electrons_per_atom": 5.1, "centre_eV": -0.95, "lower_mark_eV": -2.4, "upper_mark_eV": 0.0}, "H 1s": {"electrons_per_atom": 1.3, "centre_eV": -2.19, "lower_mark_eV": -4.7, "upper_mark_eV": -1.0}}, "shares_within_0.3_eV_of_the_valence_band_top_percent": {"Cr 3d": 98, "H 1s": 1}, "shares_within_0.3_eV_of_the_conduction_band_bottom_percent": {"Cr 3d": 82, "H 1s": 2, "the rest": 17}, "shares_of_the_highest_filled_state_percent": {"Cr 3d": 99}, "shares_of_the_lowest_empty_state_percent": {"Cr 3d": 80, "the rest": 20}}, "ground_state": {"method": "r²SCAN", "program": "our DFT code", "energy_above_hull_meV_per_atom": 34, "magnetic_order": "antiferromagnetic"}, "notes_on_the_results": {"notes": ["The remaining notes are on the crystal's structure and ground state.", "Another structure of this formula, one built by analogy with a form of Na₃RuH₇, in space group P4_2/mnm, lies 18 meV per atom below the crystal.", "Without a U, the gap in r²SCAN of a compound with moments on an open d shell can be several times too narrow."]}, "run_times": {"this_property": ["Our DFT code, r²SCAN single point with density of states (22 atoms, 100 k-points, 770-point k-mesh for the density of states, spin-polarised): 64 s on 16 vCPUs (Intel Xeon)."]}}